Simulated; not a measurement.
{"formula": "KPaSe2S", "space_group": "P4/mmm", "property": "spin–orbit splittings at the band edges", "method": {"name": "r²SCAN with spin–orbit coupling", "program": "dft", "known_error": "In our tests on 11 semiconductors with no atom heavier than tellurium, r²SCAN's split-off energies were typically 5% under the measured ones (in Carrier and Wei, arXiv:cond-mat/0403409), while its gaps are usually too narrow, and its spin splittings have had only one test against measurement (Sakano et al., arXiv:1205.3005)."}, "notes": ["The bands, and so the gap, were made self-consistent with spin–orbit coupling, with no atom moved.", "The crystal has an inversion, which with time reversal keeps every level twofold, so no band's spins are split.", "The remaining notes are on the crystal's structure and ground state.", "Few compounds of Pa have been made, so a missing competing phase is likelier than usual.", "With spin–orbit coupling a gap in r²SCAN+rVV10 is usually too narrow, so it needn't be nearer the real one than the gap without."], "caution": "The crystal's structure or ground state is in some doubt; see the notes after the results.", "values": {"r²SCAN_gap_without_the_coupling_eV": 1.1, "r²SCAN_gap_with_the_coupling_eV": 0.8, "valence_top_at": "A", "conduction_bottom_at": "A", "valence_spin_splitting_meV": 0, "valence_spin_splitting_coefficient_α_eV_Å": 0, "conduction_spin_splitting_meV": 0, "conduction_spin_splitting_coefficient_α_eV_Å": 0}, "structure": {"cell": {"a": 5.477, "c": 5.19}, "sites": [["K", "1a", 0, 0, 0], ["Pa", "1d", 0.5, 0.5, 0.5], ["Se", "2e", 0, 0.5, 0.5], ["S", "1c", 0.5, 0.5, 0]], "relaxed_in": "r²SCAN+rVV10", "starting_structure": "a calculated one from the Alexandria database"}, "ground_state": {"method": "r²SCAN+rVV10", "program": "dft", "energy_above_hull_meV_per_atom": 39, "magnetic_order": "none"}, "notes_on_the_results": {"notes": ["Without the coupling, the valence edge at A has three levels within 177 meV. With it, the second pair of levels there lies 204 meV lower than the first, and the third 277 meV lower. The closest fit to one threefold level has a split-off energy of 120 meV. That doesn't count as a value, since the fit misses one of the levels by 29 meV.", "Without the coupling, the conduction edge isn't a threefold level that lies clear of the other bands, so it gets no split-off energy.", "The remaining notes are on the crystal's structure and ground state.", "At its size, the gap in r²SCAN+rVV10 is typically 20 to 40% too narrow, by our tests, and can be under half the real one."]}, "run_times": {"this_property": ["r²SCAN single point, 2 runs (5 atoms): 5 s (54 k-points) and 7 s (250 k-points) on 4 vCPUs (Intel Xeon).", "r²SCAN single point with band energies, 2 runs (5 atoms, 54 k-points): 6 s (bands at 16 k-points) and 7 s (bands at 58 k-points) on 4 vCPUs (Intel Xeon).", "r²SCAN+SOC single point with band energies (5 atoms, 54 k-points, with a search for the band edges over many further k-points): 5 s on 16 vCPUs (Intel Xeon).", "Together these used 3.0 vCPU-minutes."]}}